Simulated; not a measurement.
{"formula": "NaLi2YAs2", "space_group": "P-3m1", "property": "spin–orbit splittings at the band edges", "method": {"name": "r²SCAN with spin–orbit coupling", "program": "dft", "known_error": "In our tests on 11 semiconductors with no atom heavier than tellurium, r²SCAN's split-off energies were typically 5% under the measured ones (in Carrier and Wei, arXiv:cond-mat/0403409), while its gaps are usually too narrow, and its spin splittings have had only one test against measurement (Sakano et al., arXiv:1205.3005)."}, "notes": ["The bands, and so the gap, were made self-consistent with spin–orbit coupling, with no atom moved.", "The crystal has an inversion, which with time reversal keeps every level twofold, so no band's spins are split."], "structure": {"cell": {"a": 4.3, "c": 7.105}, "sites": [["Na", "1a", 0, 0, 0], ["Li", "2d", "1/3", "2/3", 0.1748], ["Y", "1b", 0, 0, 0.5], ["As", "2d", "1/3", "2/3", 0.7386]], "relaxed_in": "r²SCAN", "starting_structure": "a calculated one, made by putting other elements into a structure from the Materials Project or the Crystallography Open Database and relaxing it with the learned potential PET-OMat"}, "values": {"r²SCAN_gap_without_the_coupling_eV": 0.68, "r²SCAN_gap_with_the_coupling_eV": 0.64, "valence_top_at": "Γ", "conduction_bottom_at": "L", "valence_split_off_energy_eV": 0.3, "valence_spin_splitting_meV": 0, "valence_spin_splitting_coefficient_α_eV_Å": 0, "conduction_spin_splitting_meV": 0, "conduction_spin_splitting_coefficient_α_eV_Å": 0}, "ground_state": {"method": "r²SCAN", "program": "dft", "energy_above_hull_meV_per_atom": 7, "magnetic_order": "none"}, "notes_on_the_results": {"notes": ["Without the coupling, the valence edge at Γ has three levels within 286 meV. With it, the second pair of levels there lies 231 meV lower than the first, and the third 478 meV lower. That fits one threefold level which the crystal field has split, with a split-off energy of 300 meV, though the levels' orbitals weren't examined.", "Without the coupling, the conduction edge isn't a threefold level that lies clear of the other bands, so it gets no split-off energy.", "The remaining notes are on the crystal's structure and ground state.", "At its size, the gap in r²SCAN is typically 20 to 40% too narrow, by our tests, and can be under half the real one."]}, "run_times": {"this_property": ["r²SCAN+SOC single point with band energies (6 atoms, 196 k-points, with a search for the band edges over many further k-points): 10 s on 16 vCPUs (Intel Xeon)."]}}